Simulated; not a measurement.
{"formula": "MgCdTe2", "space_group": "R3m", "property": "barrier to an ion's migration", "of": {"ion": "Mg", "charge": 2, "mechanism": "interstitial", "path": "the easiest"}, "method": {"name": "r²SCAN+rVV10 in a supercell, on paths from nudged elastic bands in the learned potential PET-MAD", "program": "The DFT code, with UPET 0.3.1 and ASE 3.30 for the paths", "known_error": "For insulators' own interstitials we have compared only four barriers with measurements, and plain r²SCAN was 0.2 to 0.4 eV too low for F in three fluorites, and 0.06 for Ag in AgBr."}, "notes": ["The barrier is the least energy, above the lowest form of one isolated interstitial, at which the hops that were found join into an endless path. The energy to make the interstitial, its binding to other defects, and zero-point motion are left out.", "The supercell has 64 atoms and repeats every 13.0 Å, with the crystal's lattice held. The interstitial is made by adding Mg²⁺, against a uniform background charge, so no polaron goes with it.", "The potential's own figures, the hops' lengths, the neighbours at the saddle and the size corrections come from structures that the learned potential PET-MAD relaxed and DFT didn't. The potential was trained on r²SCAN, and has no notion of charge.", "Each energy has its own size correction, for the strain between the defect and its periodic copies, which the potential finds in a cell of 256 atoms.", "The search follows a limited number of forms and hops, and can miss a lower path.", "Fixed settings of the search for hops, unless a run says otherwise: BFGS relaxes the defect's forms to 0.015 eV/Å or for 150 steps, whichever comes first. Each hop is first relaxed halfway along, in up to 5 of the roomiest ways past the atoms in between. Only hops that may bear on a barrier, and a few more, get a band, by one of those ways. Another way gets one only if its middle lies below that band's top, so a lower way can be missed. A band starts with 5 to 9 images between its ends, and has springs of 1 eV/Å² and the improved tangent. FIRE moves it to 0.3 eV/Å or for 25 steps, and then, with its top image climbing and looser limits for the others, to 0.04 eV/Å or for 80 steps. A band that passes a resting place is split there. A top image that hasn't settled is then moved on its own, by BFGS. A hop is given up if its ends relax to other places, if over 0.12 eV/Å is left on its top image, or if an atom jumps over 2.2 Å between images. In a larger cell BFGS relaxes each form and saddle to 0.01 eV/Å or for 110 steps, with a saddle kept from moving along its band. Any band still running 120 minutes into the search is stopped, and so is any relaxation at 180 minutes.", "Fixed settings of DFT's correction of a hop: it takes up to 10 quasi-Newton steps, which start from the potential's force constants and move no atom over 0.2 Å. They end once the next is predicted to change the energy by under 0.02 eV, or 0.06 after the last that is allowed, and that change is added. A saddle whose first forces reach 0.15 eV/Å (rms) is also tested by a step off it, if any step is left.", "The values leave out spin–orbit coupling.", "The remaining notes are on the crystal's structure and ground state.", "The gap in r²SCAN+rVV10 is typically 20 to 30% too narrow, by our tests.", "With spin–orbit coupling a gap in r²SCAN+rVV10 is usually too narrow, so it needn't be nearer the real one than the gap without."], "structure": {"cell": {"a": 4.585, "c": 22.399}, "sites": [["Mg", "3a", 0, 0, 0], ["Cd", "3a", 0, 0, 0.4986], ["Te", "3a", 0, 0, 0.3725], ["Te", "3a", 0, 0, 0.8755]], "relaxed_in": "r²SCAN+rVV10", "starting_structure": "a calculated one from the Alexandria database"}, "values": {"barrier_eV": 0.74, "path_crosses_the_crystal": "in the ab plane", "hops_calculated_in_DFT": [{"between": "form B and form C", "length_Å": 2.82, "saddle_above_the_lowest_form_eV": 0.74}, {"between": "form A and form D", "length_Å": 2.8, "saddle_above_the_lowest_form_eV": 0.75}], "neighbours_of_the_moving_ion": {"at_the_limiting_saddle": "3 Te at 2.69 to 2.74 Å and 2 Cd at 3.02 Å", "nearest_other_atom_there": "Mg at 3.10 Å", "nearest_Te_there_had_they_not_moved": "2.63 to 2.76 Å"}, "size_correction_in_the_barrier_eV": 0.0, "by_the_learned_potential_alone": {"barrier_eV": 0.87, "energies_along_the_limiting_hop_without_size_correction_eV": [0.22, 0.41, 0.74, 0.87, 0.79, 0.64, 0.53], "limiting_hop_bows_by_Å": 0.0}}, "ground_state": {"method": "r²SCAN+rVV10", "program": "dft", "energy_above_hull_meV_per_atom": 2, "magnetic_order": "none"}, "notes_on_the_results": {"notes": ["As the potential relaxes it, without DFT, the interstitial can rest in several forms. Form A is at (0.00, 0.00, 0.25), with 4 Te at 2.78 to 2.82 Å and 3 Cd at 3.37 Å. Form B, which is 0.21 eV higher, is at (0.67, 0.33, 0.09), with 4 Te at 2.76 to 2.79 Å and 3 Cd at 3.41 Å. Form C, which is 0.54 eV higher, is at (0.00, 0.00, 0.13), with 6 Te at 3.05 to 3.24 Å and 3 Cd at 3.09 Å. Form D, which is 0.53 eV higher, is at (0.33, 0.67, 0.29), with 1 Cd at 3.05 Å and 6 Te at 3.05 to 3.15 Å.", "For the lowest interstitial, the limiting saddle and the other saddle, DFT's energy is that of a structure which the potential relaxed and DFT didn't, since DFT's forces on it were already small.", "On the potential's interstitial and saddle, r²SCAN+rVV10 found forces of 0.03 eV/Å (rms), for which the change from relaxing, under 0.02 eV, was only estimated.", "Of 6 candidate hops, the potential has a finished band for each. With no correction for the cell's size, it has the limiting hop's top at 0.87 eV. The lowest hops that this calculation left to the potential are one from form A to form C, of 2.56 Å along c, with its top at 0.66 eV; one from form D to form D, in which 2 atoms move together, by 2.86 and 2.84 Å, at 1.07 eV; one from form D to form C, in which 2 atoms move together, by 2.94 and 2.86 Å, at 1.08 eV.", "Joining hops into one network in all three directions takes 0.86 eV, by a calculation that rests partly on structures which only the potential relaxed.", "In the supercell the potential has 0.87 eV for the saddle that limits its own easiest path, and on the same structures, with no atom moved, a second potential, PET-OMat, has 0.72 eV."]}, "run_times": {"this_property": ["The learned potential PET-MAD, relaxations and nudged elastic bands for an interstitial's hops, then single points of the smaller cell in PET-OMat (65 atoms, at least 6 paths, minima and saddles relaxed again with 257 atoms): 2.3 min on 16 vCPUs (AMD EPYC).", "The learned potential PET-MAD, finite-difference Hessian to precondition DFT's steps, 3 runs (65 atoms): 45 to 72 s each on 4 vCPUs, summing to 3.1 min.", "r²SCAN+rVV10 single point, 3 runs (65 atoms, 1 k-point, charged cell): 18 to 25 s each on 16 vCPUs (AMD EPYC), summing to 63 s.", "Together these used 67 vCPU-minutes."]}}